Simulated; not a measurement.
{"formula": "Sn2TaNbTe4", "space_group": "P-6m2", "property": "optical response and colour of a metal", "method": {"name": "r²SCAN+rVV10", "program": "dft", "known_error": "In our tests on 21 metals, its reflectance near 633 nm missed the measured one by 4 percentage points in the median, but by 19 to 28 in copper, TiN and AuAl₂, and in an earlier test by 38 in VN."}, "notes": ["The spectrum is that of independent particles, without local fields or spin–orbit coupling. The free electrons' damping isn't calculated, but taken as 0.1 eV. The transitions between bands are smeared by 0.1 eV, and their lifetimes, which would smooth peaks and dips, are left out.", "A reflectance is a flat surface's at normal incidence, and the colour is that of its mirror reflection in daylight. They and ε are means over polarisations. The film is free-standing and has that mean ε, and the sunlight is AM1.5G. The sphere is far smaller than the wavelength, and a value for a range is a mean over photon energy. The dip is the lowest clear local minimum from 390 to 750 nm, and its place is only rough.", "The lowest plasmon is taken as the first energy at which ε₁ rises through zero with an ε₂ under 2, or under 5 if that zero is sharp. The strongest peak of energy loss can lie far higher. Over 8 eV ε₁ often grazes zero, so the plasmon can be many eV wide, and another zero could have counted. Its energy hasn't been tested against measurement."], "structure": {"cell": {"a": 3.616, "c": 19.793}, "sites": [["Sn", "2g", 0, 0, 0.2513], ["Ta", "1c", "1/3", "2/3", 0], ["Nb", "1f", "2/3", "1/3", 0.5], ["Te", "2g", 0, 0, 0.0918], ["Te", "2g", 0, 0, 0.408]], "relaxed_in": "r²SCAN+rVV10", "starting_structure": "a calculated one from the Open Quantum Materials Database"}, "values": {"unscreened_plasma_energy_of_free_electrons_eV": 3.43, "least_unscreened_plasma_energy_over_polarisations_eV": 1.65, "polarisation_of_plasmon_and_onset": "across c", "lowest_plasmon_eV": 17.51, "interband_onset_eV": null, "reflectance_percent": {"450 nm": 42, "550 nm": 41, "633 nm": 46, "650 nm": 47}, "permittivity_at_633_nm": {"ε1": 6.6, "ε2": 14}, "dip_in_reflectance": {"wavelength_nm": 420, "reflectance_percent": 40}, "interband_ε2": {"0.5 eV": 45, "0.75 eV": 22, "1 eV": 11, "1.25 eV": 8.7, "1.5 eV": 10, "2 eV": 14, "3 eV": 12, "5 eV": 11}, "colour_CIELAB": {"L*": 71, "a*": 3, "b*": 0, "C*": 3}, "sunlight_absorbed_by_an_opaque_piece_percent": 53, "daylight_through_a_10_nm_film_percent": 33, "width_of_hyperbolic_range_eV": 0.05, "absorption_of_a_small_sphere_in_water_um2_per_um3": {"400 to 700 nm": 14, "700 to 1350 nm": 6.7}, "mean_interband_ε2_from_800_to_2500_nm": 17}, "ground_state": {"method": "r²SCAN+rVV10", "program": "dft", "energy_above_hull_meV_per_atom": 112, "magnetic_order": "none"}, "notes_on_the_results": {"notes": ["The free electrons' plasma energy is 3.43 eV (4.0 across c and 1.6 along c). The plasmon is given for light polarised across c, where the crystal conducts best. That polarisation's ε₁ first rises through zero at 1.32 eV, but with an ε₂ of 12 that is too damped to count as a plasmon. The lowest zero that is sharp, or has little loss, is the plasmon at 17.51 eV.", "Up to 8 eV, the mean ε₂ of the transitions between bands has local peaks of 45 at 0.5 eV, 15 at 1.8 eV and 19 at 3.8 eV. For light polarised across c, the ε₂ of the transitions between bands is already over 1 at 0.3 eV, the lowest energy that is looked at, so no onset is given. A clear window, in which it stays under 1 just above the plasmon, is looked for only where the plasmon lies under 5 eV.", "Between 0.5 and 5 eV, a small sphere of it in water absorbs with its most prominent peak at 1.20 eV, where its cross-section for each volume is 8.1 μm² per μm³ and ε is −3.2 + 11i for the polarisation that absorbs most. By 5 eV that cross-section has risen further, to 55. The sphere's plasmon needs ε₁ near −3.5 and a small ε₂.", "From 0.97 eV to 1.02 eV the crystal is hyperbolic: ε₁ is negative for one polarisation and positive for another, and in both larger in size than ε₂. The loss matters least at 1.00 eV, where ε is −16 + 16i across c and 15 + 5.3i along c. Its lower end is set by the negative ε₁, and just beyond it ε is −19 + 19i across c. Its upper end is set by the negative ε₁, and just beyond it ε is −14 + 14i across c."]}, "run_times": {"this_property": ["r²SCAN+rVV10 single point with independent-particle optics (8 atoms, 432 k-points, 132 bands, k·p interpolation between the k-points): 57 s on 4 vCPUs (AMD EPYC)."]}}